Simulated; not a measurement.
{"formula": "TiNbS4", "space_group": "C2/m", "property": "Bader charges", "method": {"name": "r²SCAN+rVV10, with Bader's analysis of the density", "program": "our DFT code", "known_error": "In our tests on over 100 crystals, our DFT code's and VASP's mean charges of an element differed by 0.01 e in the median, and by about 0.3 e at most, in perchlorates, where our DFT code's match a calculation with all the electrons."}, "notes": ["A Bader charge is not an oxidation state: in a salt it's usually smaller, and in an alloy it also counts how the atoms share the space.", "Our own script averages the atoms' charges, and gives any maximum of the density on a bond between two like atoms of a non-metal or metalloid to those atoms.", "Electrons between the atoms, as in an electride, count as an atom's unless the density has a maximum there."], "values": {"mean_charges_e": {"Ti": 1.8, "Nb": 1.91, "S": -0.93}, "mean_basin_volumes_Å3": {"Ti": 8.8, "Nb": 12.0, "S": 23.8}}, "structure": {"cell": {"a": 13.057, "b": 3.382, "c": 5.877, "beta": 116.57}, "sites": [["Ti", "2a", 0, 0, 0], ["Nb", "2d", 0, 0.5, 0.5], ["S", "4i", 0.1274, 0, 0.7987], ["S", "4i", 0.3753, 0, 0.7129]], "relaxed_in": "r²SCAN+rVV10", "starting_structure": "a calculated one from the Materials Project"}, "ground_state": {"method": "r²SCAN+rVV10", "program": "our DFT code", "energy_above_hull_meV_per_atom": 24, "magnetic_order": "none"}, "run_times": {"this_property": ["Our DFT code, r²SCAN+rVV10 single point with Bader charges (6 atoms, 972 k-points): 9 s on 16 vCPUs (AMD EPYC)."]}}